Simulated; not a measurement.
{"material": "amorphous Si₆₀P₂₆La₁₄ oxide", "family": "silicate glasses and oxynitrides", "design": {"base": "Si", "second": "La", "second_percent": 14, "third": "P", "third_percent": 26, "fourth": null, "fourth_percent": 0, "nitrogen": 0}, "nominal_atomic_percent": {"La": 4.58, "O": 67.32, "P": 8.5, "Si": 19.61}, "method": "One cell of this glass, which learned potentials quenched from the melt and DFT then relaxed. One cell's values scatter about the glass's. Springs kept the hot anions from pairing. So fast a quench leaves more disorder than a real glass has, and the composition may really crystallise or unmix. VASP then calculated the cells in r²SCAN+rVV10 at one k-point, without spin. A cell counts as relaxed if no force is over 0.15 eV/Å. A learned potential proposes how the ions follow a strain or a field, and directions in which it slides are pinned. That can leave one cell's modulus a fifth too high. The moduli are Voigt's averages, an upper bound. Neighbours are counted within 1.32 times the cation's usual distance to its three nearest anions, and their means are over the cations. The mean bond length averages each kind of bond's median. The formation energy is from the elements' crystals and molecules, whose runs had their own cutoff and k-meshes, with no correction. ε∞ and the Born charges are plain r²SCAN's. The spectrum is VASP's r²SCAN+U, with a U of 3 eV on La's 4f shell, in Dudarev's form. It is of independent electrons on a 2×2×2 mesh, with the empty bands raised by HSE06's shift from r²SCAN+U's levels. Tauc's line is fitted where α is 30,000 to 200,000 per cm, and no gap is given where it ends well below the cells' lowest transitions. The index is at 633 nm, from ε∞ in a finite field, with that spectrum's dispersion.", "check_against_measurements": {"summary": "Against measurements on dense films and bulk glasses of oxides and oxynitrides, this method's mean error, and its root-mean-square error in a change, were: density 1% low and 5% (45 cases); Young's modulus 18% low and 21% (29 cases); index 1% high and 3% (34 cases); dielectric constant κ 3% low and 37% (76 cases); Tauc gap 13% low and 23% (31 cases, and 1 with no value). Over amorphous materials of all sorts, they were 1% high and 2% for 50 bond lengths, and 1% high and 13% for 53 coordination numbers. No formation energy or thermal conductivity was compared. Those cases had no U on La, so the Tauc gap and the index with it haven't been compared with measurements.", "properties": {"density": {"bar": "met", "least_change_taken_as_resolved": "12%"}, "Young's modulus": {"bar": "missed, with an error in a change of 21% (23% among films), against a bar of 11% and 64% for predicting no change", "least_change_taken_as_resolved": "26%"}, "refractive index": {"bar": "missed, with an error in a change of 4.1% among films, against a bar of 3.5% and 19% for predicting no change", "least_change_taken_as_resolved": "7%"}, "dielectric constant κ": {"bar": "missed, with an error in a change of 37% (45% among films), against a bar of 15% and 90% for predicting no change", "least_change_taken_as_resolved": "57%"}, "Tauc gap": {"bar": "missed, with an error in a change of 23%, against a bar of 9% and 39% for predicting no change", "least_change_taken_as_resolved": "26%"}, "mean bond length": {"bar": "missed, with an error in a change of 2.7% among films, against a bar of 2% and 22% for predicting no change", "least_change_taken_as_resolved": "4%"}, "mean coordination number": {"bar": "missed, with an error in a change of 13% (15% among films), against a bar of 10% and 69% for predicting no change", "least_change_taken_as_resolved": "17%"}}}, "atoms_in_the_cell": {"La": 5, "O": 68, "P": 9, "Si": 19}, "density_g_per_cm3": 2.846, "youngs_modulus_gpa": 52.556, "mean_coordination": 4.424, "mean_bond_length_angstrom": 1.802, "formation_energy_ev_per_atom": -2.901, "static_dielectric_constant": 5.27, "refractive_index": 1.545, "tauc_gap_ev": 7.151, "bulk_modulus_gpa": 31.994, "shear_modulus_gpa": 21.43, "electronic_dielectric_constant": 2.356, "hse06_gap_between_levels_at_gamma_ev": 6.11, "failures": [], "structure_from_the_learned_potential": {"cubic_cell_side_angstrom": 11.477, "positions_angstrom": {"La": [[4.731, 9.821, 10.433], [0.816, 6.19, 1.877], [6.374, 9.94, 3.356], [10.892, 2.687, 9.094], [3.955, 6.954, 4.07]], "O": [[2.57, 10.521, 2.128], [4.442, 3.823, 0.728], [0.063, 5.154, 8.878], [11.075, 9.603, 5.774], [0.254, 0.216, 1.782], [8.942, 6.955, 3.737], [5.733, 2.858, 4.981], [6.735, 1.887, 7.918], [6.023, 0.115, 10.461], [2.034, 0.043, 11.197], [7.542, 7.005, 8.646], [2.921, 0.396, 8.812], [7.374, 4.776, 4.033], [9.492, 8.07, 7.218], [6.237, 10.98, 5.468], [4.938, 4.542, 3.15], [6.104, 4.329, 8.265], [10.902, 2.775, 11.353], [7.84, 6.393, 6.032], [4.404, 8.896, 2.574], [11.086, 4.399, 2.082], [7.615, 5.925, 10.976], [4.531, 2.466, 8.948], [3.566, 3.957, 5.929], [4.652, 8.852, 5.528], [8.438, 1.043, 9.721], [4.019, 1.461, 6.597], [1.462, 5.76, 4.163], [4.969, 7.169, 7.321], [0.791, 2.08, 3.574], [8.073, 11.128, 7.525], [6.549, 2.731, 10.259], [0.48, 7.403, 10.087], [10.257, 9.085, 3.398], [8.085, 8.75, 2.192], [5.186, 6.365, 9.79], [9.935, 2.106, 2.285], [0.286, 0.542, 9.164], [7.661, 1.345, 0.73], [1.203, 4.903, 6.512], [4.856, 9.602, 8.009], [9.432, 1.966, 7.47], [6.764, 2.635, 2.574], [6.469, 8.393, 10.667], [2.97, 7.584, 9.04], [3.078, 8.756, 0.44], [8.876, 4.204, 0.715], [10.131, 5.963, 10.844], [5.66, 0.374, 1.97], [2.578, 3.934, 2.54], [3.517, 6.016, 1.835], [2.168, 2.831, 7.887], [7.86, 0.371, 3.047], [2.539, 1.55, 1.699], [3.366, 2.022, 4.147], [10.227, 7.412, 1.641], [11.362, 6.899, 5.746], [0.658, 8.306, 7.726], [1.101, 5.304, 11.182], [1.749, 9.723, 9.54], [10.527, 0.169, 4.125], [6.923, 8.781, 6.792], [8.594, 10.0, 5.146], [6.301, 7.236, 4.038], [3.307, 5.191, 8.215], [8.905, 4.146, 9.631], [2.095, 8.16, 2.764], [2.443, 7.025, 6.024]], "P": [[5.179, 8.67, 6.902], [9.329, 8.047, 2.641], [0.129, 5.858, 10.189], [1.27, 6.183, 5.588], [6.018, 2.979, 8.811], [3.91, 4.546, 1.872], [8.846, 4.976, 10.854], [3.014, 9.037, 1.918], [6.965, 1.138, 2.118]], "Si": [[1.481, 8.227, 9.089], [6.7, 6.954, 10.052], [7.465, 10.43, 6.241], [11.055, 1.156, 2.943], [2.276, 2.4, 3.025], [6.253, 3.679, 3.685], [10.12, 10.175, 4.593], [8.232, 1.178, 8.094], [7.125, 1.228, 10.681], [1.592, 11.334, 9.645], [2.557, 4.251, 7.165], [4.114, 6.505, 8.615], [10.993, 8.246, 6.632], [3.404, 1.722, 8.067], [10.278, 3.336, 1.228], [7.565, 6.349, 4.413], [8.006, 7.451, 7.208], [4.21, 2.537, 5.406], [1.788, 0.205, 1.283]]}}, "structure_relaxed_by_dft": {"cubic_cell_side_angstrom": 11.482, "positions_angstrom": {"La": [[4.658, 9.82, 10.393], [0.852, 6.177, 1.866], [6.377, 9.93, 3.361], [10.898, 2.709, 9.083], [3.968, 6.951, 4.069]], "O": [[2.565, 10.508, 2.127], [4.5, 3.804, 0.766], [0.052, 5.193, 8.864], [11.094, 9.614, 5.769], [0.259, 0.222, 1.775], [8.955, 6.974, 3.762], [5.743, 2.846, 5.013], [6.728, 1.893, 7.922], [5.904, 0.148, 10.513], [2.043, 0.005, 11.204], [7.556, 7.045, 8.664], [2.937, 0.406, 8.836], [7.393, 4.785, 4.064], [9.505, 8.082, 7.21], [6.238, 10.993, 5.452], [4.954, 4.533, 3.184], [6.117, 4.344, 8.232], [10.903, 2.801, 11.343], [7.844, 6.398, 6.052], [4.415, 8.897, 2.536], [11.108, 4.402, 2.078], [7.626, 5.947, 10.981], [4.528, 2.505, 8.908], [3.555, 3.935, 5.915], [4.653, 8.845, 5.515], [8.35, 0.991, 9.76], [4.004, 1.435, 6.594], [1.475, 5.761, 4.159], [4.985, 7.167, 7.313], [0.805, 2.08, 3.555], [8.027, 11.111, 7.551], [6.522, 2.758, 10.244], [0.488, 7.418, 10.093], [10.256, 9.097, 3.397], [8.097, 8.737, 2.195], [5.2, 6.346, 9.782], [9.94, 2.114, 2.271], [0.292, 0.556, 9.177], [7.576, 1.372, 0.742], [1.201, 4.906, 6.501], [4.853, 9.598, 7.984], [9.426, 1.926, 7.523], [6.822, 2.639, 2.636], [6.418, 8.413, 10.664], [2.983, 7.579, 9.03], [3.041, 8.739, 0.439], [8.89, 4.231, 0.713], [10.134, 5.982, 10.836], [5.628, 0.429, 2.088], [2.611, 3.924, 2.542], [3.549, 6.0, 1.836], [2.156, 2.829, 7.885], [7.892, 0.347, 3.013], [2.554, 1.54, 1.684], [3.389, 1.997, 4.13], [10.252, 7.393, 1.67], [11.386, 6.908, 5.739], [0.668, 8.302, 7.727], [1.091, 5.302, 11.164], [1.787, 9.73, 9.521], [10.541, 0.174, 4.122], [6.92, 8.783, 6.776], [8.605, 10.01, 5.157], [6.311, 7.246, 4.052], [3.314, 5.187, 8.196], [8.901, 4.162, 9.637], [2.117, 8.153, 2.779], [2.459, 7.013, 6.022]], "P": [[5.181, 8.663, 6.886], [9.343, 8.045, 2.648], [0.124, 5.877, 10.182], [1.281, 6.183, 5.581], [6.016, 3.002, 8.789], [3.948, 4.532, 1.891], [8.852, 4.998, 10.855], [3.013, 9.031, 1.915], [6.958, 1.148, 2.156]], "Si": [[1.496, 8.23, 9.087], [6.697, 6.974, 10.061], [7.46, 10.443, 6.235], [11.059, 1.165, 2.934], [2.297, 2.389, 3.014], [6.277, 3.681, 3.729], [10.131, 10.185, 4.592], [8.207, 1.151, 8.132], [7.037, 1.24, 10.702], [1.598, 11.34, 9.648], [2.552, 4.246, 7.155], [4.128, 6.495, 8.607], [11.011, 8.252, 6.628], [3.4, 1.725, 8.065], [10.284, 3.351, 1.222], [7.582, 6.36, 4.434], [8.017, 7.465, 7.218], [4.212, 2.513, 5.405], [1.794, 0.193, 1.28]]}}, "run_times": ["melt and quench on the learned potential PET-MAD-S 1.6 (with VASP's single points, to correct its pressure), 6 runs (98 to 104 atoms): 5,772 to 11,095 s each on 4 vCPUs (AMD EPYC).", "r²SCAN+rVV10 relaxation in VASP, 6 runs (98 to 104 atoms): 341 to 1,230 s each on 16 vCPUs (AMD EPYC, Intel Xeon).", "r²SCAN response to a field in VASP, 4 runs (98 to 104 atoms): 1,299 to 3,366 s each on 16 vCPUs (AMD EPYC, Intel Xeon).", "r²SCAN response to a field in VASP (again, by damped steps, as the Born charges had missed their sum rule), 3 runs (98 to 104 atoms): 1,577 to 2,624 s each on 16 vCPUs (AMD EPYC, Intel Xeon).", "r²SCAN+rVV10 force constants in VASP, 4 runs (98 to 104 atoms): 582 to 738 s each on 16 vCPUs (AMD EPYC, Intel Xeon).", "r²SCAN+rVV10 elastic constants in VASP, 6 runs (98 to 104 atoms): 847 to 2,124 s each on 16 vCPUs (AMD EPYC, Intel Xeon).", "HSE06 levels in VASP, 4 runs (98 to 104 atoms): 146 to 261 s each on 16 vCPUs (AMD EPYC, Intel Xeon).", "r²SCAN+U levels in VASP, 4 runs (98 to 104 atoms): 161 to 268 s each on 4 vCPUs (AMD EPYC, Intel Xeon).", "r²SCAN+U optical spectrum in VASP, 4 runs (98 to 104 atoms): 613 to 879 s each on 16 vCPUs (AMD EPYC)."]}